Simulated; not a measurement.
{"formula": "BaSnOTe", "space_group": "Pnma", "property": "Bader charges", "method": {"name": "r²SCAN+rVV10, with Bader's analysis of the density", "program": "our DFT code", "known_error": "In our tests on over 100 crystals, our DFT code's and VASP's mean charges of an element differed by 0.01 e in the median, and by about 0.3 e at most, in perchlorates, where our DFT code's match a calculation with all the electrons."}, "notes": ["A Bader charge is not an oxidation state: in a salt it's usually smaller, and in an alloy it also counts how the atoms share the space.", "Our own script averages the atoms' charges, and gives any maximum of the density on a bond between two like atoms of a non-metal or metalloid to those atoms.", "The values leave out spin–orbit coupling.", "The remaining notes are on the crystal's structure and ground state.", "The gap in r²SCAN+rVV10 is typically 20 to 30% too narrow, by our tests."], "values": {"mean_charges_e": {"Ba": 1.49, "Sn": 0.88, "O": -1.36, "Te": -1.01}, "mean_basin_volumes_Å3": {"Ba": 26.2, "Sn": 25.6, "O": 16.0, "Te": 43.6}}, "structure": {"cell": {"a": 8.178, "b": 4.512, "c": 12.079}, "sites": [["Ba", "4c", 0.1869, 0.25, 0.0576], ["Sn", "4c", 0.0744, 0.25, 0.7468], ["O", "4c", 0.4713, 0.25, 0.6027], ["Te", "4c", 0.1472, 0.25, 0.3503]], "relaxed_in": "r²SCAN+rVV10", "starting_structure": "a calculated one from the Open Quantum Materials Database"}, "ground_state": {"method": "r²SCAN+rVV10", "program": "our DFT code", "energy_above_hull_meV_per_atom": 44, "magnetic_order": "none"}, "run_times": {"this_property": ["Our DFT code, r²SCAN+rVV10 single point with Bader charges (16 atoms, 96 k-points): 18 s on 16 vCPUs (AMD EPYC)."]}}